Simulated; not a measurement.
{"formula": "BeAl2Se4", "space_group": "I-4", "property": "refractive index and optical absorption", "method": {"name": "r²SCAN by independent particles, moved to HSE06's gap, without excitons, local fields, phonons or spin–orbit coupling", "program": "dft", "known_error": "In our tests on 54 crystals with direct gaps over 1.2 eV, it missed the refractive index measured below the gap by 3% on average, while Abbe numbers were about a quarter too high, and absorption near the edge was often only half the measured."}, "notes": ["The onsets share the error of HSE06's gap. In our tests on 150 semiconductors to which it gave 1 to 4 eV, HSE06 missed the measured gap by 0.3 eV on average, and was up to about 1 eV too narrow in ionic ones.", "The remaining notes are on the crystal's structure and ground state.", "The gap in r²SCAN is typically 20 to 30% too narrow, by our tests."], "caution": "Some of these results are doubtful; see the notes after them.", "structure": {"cell": {"a": 5.381, "c": 10.84}, "sites": [["Be", "2a", 0, 0, 0], ["Al", "2b", 0, 0, 0.5], ["Al", "2c", 0, 0.5, 0.25], ["Se", "8g", 0.2293, 0.2483, 0.8749]], "relaxed_in": "r²SCAN", "starting_structure": "a guess, made by putting other elements into another crystal's structure, and relaxing or resizing it with learned potentials"}, "values": {"refractive_index_at_long_wavelengths": 2.36, "electronic_permittivity": 5.59, "refractive_index_at_589_nm": 2.47, "birefringence_at_long_wavelengths": 0.002, "birefringence_at_589_nm": 0.0, "abbe_number": 18, "onset_of_direct_absorption_at_1_per_μm_eV": 3.79, "onset_above_band_gap_eV": 0.46, "onset_of_direct_absorption_at_10_per_μm_eV": 4.44, "direct_absorption_at_589_nm_per_μm": 0, "efficiency_of_an_ideal_solar_cell_0.5_μm_thick_by_direct_absorption_percent": 0.4}, "ground_state": {"method": "r²SCAN", "program": "dft", "energy_above_hull_meV_per_atom": 0, "magnetic_order": "none"}, "notes_on_the_results": {"notes": ["Every transition is moved up by 0.40 eV, which makes the least direct gap 3.33 eV, as in HSE06. That is also its band gap.", "The transition across r²SCAN's least direct gap, at Γ, is forbidden or nearly so: its Kane energy 2|p|²/m is under 0.01 eV. The first transition at that point whose mean Kane energy is 1 eV or more lies 0.41 eV higher.", "Direct absorption that is under 1 per μm, but can still matter in a thick piece, begins at the least direct gap of 3.33 eV.", "The polarisations' onsets lie close together: their spread, from where one reaches 1 per μm to where all do, is 0.07 eV.", "Up to 10 eV, the mean ε₂, smoothed by 0.1 eV, has peaks of 12 at 5.9 eV and 14 at 6.6 eV.", "Spin–orbit coupling, which is left out, narrows the least direct gap by 0.13 eV, and may move the onsets by as much."]}, "run_times": {"this_property": ["HSE06 single point with band energies (7 atoms, 75 k-points, bands at 5 k-points): 13 s on 16 vCPUs (Intel Xeon).", "r²SCAN single point with independent-particle optics (7 atoms, 128 k-points, 66 bands, k·p interpolation between the k-points): 23 s on 4 vCPUs (Intel Xeon).", "r²SCAN single point with independent-particle optics (7 atoms, 128 k-points, 1 k-point for the optics, 14 empty bands): 7 s on 4 vCPUs (AMD EPYC).", "Together these used 5.5 vCPU-minutes."]}}